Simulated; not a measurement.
{"series": "Loss of NH2 from M(NH2)(OMe)3 as a radical, in the gas", "what_changes": "the central atom, M", "about": "These values are gathered from the members' own records, and the series may have further members that aren't given here. A pair of members is compared in the methods that have both. The methods disagree on it if two put it in opposite orders, each by more than any stated margin, and it's otherwise too close to tell if one is within that margin. Signs are counted likewise. A percentage is null where the mean size is within the margin. Agreement between methods doesn't show that they're right.", "quantities": [{"quantity": "the reaction's enthalpy at 298 K, in kJ/mol", "methods_and_checks": [{"for": ["Ti(NH2)(OMe)3", "Zr(NH2)(OMe)3", "Hf(NH2)(OMe)3"], "about": "Single points, in Gaussian bases, on PBE0-D3(BJ) structures, with shared vibrational and spin–orbit terms. CCSD(T) is in a triple-zeta basis, with MP2's correction to quadruple zeta. A member may never have been made. The check that follows covers only the members that are marked as within it. On 30 measured transition metals' bond enthalpies (nearly all to F, Cl or methyl, and none of them to Zr or Hf), ωB97M-V is off by a mean of 18 kJ/mol (4.8%), and passes the marks that were set beforehand."}, {"for": ["Si(NH2)(OMe)3"], "about": "Single points, in Gaussian bases, on PBE0-D3(BJ) structures, with shared vibrational and spin–orbit terms. CCSD(T) is in a triple-zeta basis, with MP2's correction to quadruple zeta. A member may never have been made. The check that follows covers only the members that are marked as within it. On 36 measured main-group bond enthalpies (nearly all to H, halogens or alkyls, and none of them to Ga or In), ωB97M-V is off by a mean of 10 kJ/mol (3.1%), and passes the marks that were set beforehand."}], "members": [{"member": "Ti(NH2)(OMe)3", "ωB97M-V": 325.4, "PBE0-D3(BJ)": 327.1, "r²SCAN-D4": 343.1, "ωB97M(2)": 338.6, "CCSD(T)": 338.9}, {"member": "Zr(NH2)(OMe)3", "ωB97M-V": 407.6, "PBE0-D3(BJ)": 393.6, "r²SCAN-D4": 385.7, "ωB97M(2)": 405.0, "CCSD(T)": 402.2}, {"member": "Hf(NH2)(OMe)3", "ωB97M-V": 431.0, "PBE0-D3(BJ)": 413.8, "r²SCAN-D4": 406.7, "ωB97M(2)": 427.9, "CCSD(T)": 426.3}, {"member": "Si(NH2)(OMe)3", "ωB97M-V": 490.8, "PBE0-D3(BJ)": 463.7, "r²SCAN-D4": 451.8, "ωB97M(2)": 486.8, "CCSD(T)": 482.2}], "agreement": {"margin": 4.0, "all methods": {"on_each_member's_sign": {"agree": 4, "disagree": 0}, "on_each_pair's_order": {"agree": 6, "disagree": 0}}, "PBE0-D3(BJ) against ωB97M-V": {"on_each_member's_sign": {"agree": 4, "disagree": 0}, "on_each_pair's_order": {"agree": 6, "disagree": 0}, "mean_difference": -14.1, "mean_absolute_difference_as_percent_of_the_mean_size": 3.6, "mean_absolute_difference_in_changes_between_members_as_percent_of_their_mean_size": 17.2}, "r²SCAN-D4 against ωB97M-V": {"on_each_member's_sign": {"agree": 4, "disagree": 0}, "on_each_pair's_order": {"agree": 6, "disagree": 0}, "mean_difference": -16.9, "mean_absolute_difference_as_percent_of_the_mean_size": 6.2, "mean_absolute_difference_in_changes_between_members_as_percent_of_their_mean_size": 33.2}, "ωB97M(2) against ωB97M-V": {"on_each_member's_sign": {"agree": 4, "disagree": 0}, "on_each_pair's_order": {"agree": 6, "disagree": 0}, "mean_difference": 0.875, "mean_absolute_difference_as_percent_of_the_mean_size": 1.4, "mean_absolute_difference_in_changes_between_members_as_percent_of_their_mean_size": 10.0}, "CCSD(T) against ωB97M-V": {"on_each_member's_sign": {"agree": 4, "disagree": 0}, "on_each_pair's_order": {"agree": 6, "disagree": 0}, "mean_difference": -1.3, "mean_absolute_difference_as_percent_of_the_mean_size": 1.9, "mean_absolute_difference_in_changes_between_members_as_percent_of_their_mean_size": 12.9}}}, {"quantity": "the length of the bond that breaks, in Å", "methods_and_checks": ["Relaxed in PBE0-D3(BJ), in the DFT code. On 33 measured gas-phase bond lengths, PBE0-D3(BJ) is off by a mean of 0.009 Å (0.5%), and passes the marks that were set beforehand."], "members": [{"member": "Ti(NH2)(OMe)3", "PBE0-D3(BJ)": 1.893}, {"member": "Zr(NH2)(OMe)3", "PBE0-D3(BJ)": 2.052}, {"member": "Hf(NH2)(OMe)3", "PBE0-D3(BJ)": 2.037}, {"member": "Si(NH2)(OMe)3", "PBE0-D3(BJ)": 1.697}]}]}